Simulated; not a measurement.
{"formula": "CuHg2AlS4", "space_group": "I-4", "property": "doping limits", "method": {"name": "r²SCAN supercells of the charged native defects, at one k-point, corrected for their size, and set against HSE06's band edges", "program": "VASP 6.6.1, with our DFT code for the band edges and the permittivity, and pydefect 0.10.1 for the correction", "known_error": "Where two crystals' limits differed by 0.75 eV or more, the one with the lower value had reached the higher measured carrier density in 26 of 26 p-type pairs, mostly against three oxides, and 36 of 47 n-type ones, and in wide gaps the limits can be too hopeful by 0.7 eV or more."}, "notes": ["The limits are from vacancies of Cu, Hg, Al and S; interstitial Cu, Hg, Al and S; the antisites S on Cu, S on Hg, S on Al, Cu on S, Hg on S, Hg on Cu, Al on S, Al on Cu, Al on Hg, Cu on Hg, Cu on Al and Hg on Al. Net charges are in brackets, with any spin. With its electrons paired, each is taken at its usual charges, or, if it has none, at growing charges of both signs, up to one that is too great for it, and beyond 4 only as far as its ions' full charges lead. Unpaired electrons are tried where one of those states has a level for them. A listed state needn't be the defect's stable one anywhere in the gap, and at a high charge may include carriers that the host traps beside it. The supercell has 48 atoms, and its images lie 10.5 Å apart. There, at one mean-value k-point, away from Γ, VASP relaxed 76 defect structures with PBEsol, and then, with r²SCAN, each defect's best at each charge that it held. A relaxation stops, often at its first step in the second functional, once it is predicted to gain under 4 meV more in the first or 8 meV in the second, and that gain is counted. One that runs out of steps may have up to 50 meV left. The size correction (after Kumagai and Oba) uses a static permittivity of 14.1 to 19.0 by axis, from our DFT code's perturbation theory with r²SCAN. That functional gives this crystal a direct gap of only 0.50 eV, so the permittivity is a rough one, from a coarse k-mesh that avoids the points of high symmetry.", "A limit is the Fermi level at which the first of these native defects costs nothing, and says nothing of whether a dopant dissolves or is shallow.", "The remaining notes are on the crystal's structure and ground state.", "r²SCAN puts Cu's and Ag's filled d levels too high, so such a compound's gap is typically 0.6 to 1.1 eV too narrow, and can close."], "caution": "Some of these results are doubtful; see the notes after them.", "structure": {"cell": {"a": 5.648, "c": 10.938}, "sites": [["Cu", "2a", 0, 0, 0], ["Hg", "2b", 0, 0, 0.5], ["Hg", "2c", 0, 0.5, 0.25], ["Al", "2d", 0, 0.5, 0.75], ["S", "8g", 0.2057, 0.2531, 0.8745]], "relaxed_in": "r²SCAN", "starting_structure": "a calculated one from the Alexandria database"}, "values": {"host_band_gap_eV": 1.33, "p_type_limit_above_valence_band_eV": 0.33, "n_type_limit_below_conduction_band_eV": 0.1, "growth_for_these_limits": "the best for each doping"}, "ground_state": {"method": "r²SCAN", "program": "our DFT code", "energy_above_hull_meV_per_atom": 16, "magnetic_order": "none"}, "notes_on_the_results": {"notes": ["Aligned by the mean electrostatic potential, HSE06's valence-band top lies 0.64 eV below r²SCAN's, and its conduction-band bottom 0.18 eV above r²SCAN's, whose gap is 0.51 eV with the supercell's settings. These values leave out spin–orbit coupling, which narrows the ground state's gap by 0.03 eV. The chemical potentials are bounded by the crystal's competing phases, calculated in our DFT code with r²SCAN at 0 K. Any lower form of its own formula is ignored. These energies put the crystal 16 meV per atom above its competing phases of other formulas, which is within the functional's error, so it is taken as level with them, which narrows the chemical potentials' range or fixes them.", "p-type limit: 0.33 eV, counted from the valence-band top into the gap. With the Fermi level there, Al on Cu (2+) and Hg on Cu (+) cost nothing. This is with chemical potentials, counted from the elements at 0 K, of −0.62 eV for Cu, −0.48 eV for Hg, −3.27 eV for Al and 0.00 eV for S, in equilibrium with elemental S, solid HgS from the Materials Project, solid CuAlS₂ from the Materials Project and solid Cu₃AlS₄ from our own calculations. The limit depends on how stable solid Cu₃AlS₄ really is, for which only a predicted structure was used.", "In that growth, with the Fermi level at the valence-band top, the formation energies, in the order in which the donors would pin it, are −0.65 eV for Al on Cu (2+), −0.33 eV for Hg on Cu (+), −0.27 eV for Al on Hg (+), 0.57 eV for interstitial Al (3+), 0.52 eV for interstitial Hg (2+), 1.02 eV for Hg on S (2+), 0.53 eV for interstitial Cu (+), 1.10 eV for the S vacancy (2+), 2.01 eV for Cu on S (3+), 3.51 eV for Al on S (3+), 1.28 eV for S on Al (+), 1.32 eV for S on Cu (+), 4.27 eV for Al on S (2+, spin 1/2), 2.23 eV for Hg on S (+, spin 1/2), 2.37 eV for Cu on S (+) and 5.24 eV for Al on S (+). Al on Cu (2+) has 4 S at 2.26 Å, where Cu had 4 S at 2.30 Å.", "n-type limit: 0.10 eV, counted from the conduction-band bottom into the gap. With the Fermi level there, the Cu vacancy (−) and Cu on Hg (−) cost nothing. By HSE06's edges that is too near the edge to tell whether n-type doping is hindered. This is with chemical potentials, counted from the elements at 0 K, of −0.40 eV for Cu, 0.00 eV for Hg, −2.53 eV for Al and −0.48 eV for S, in equilibrium with elemental Hg, solid HgS from the Materials Project and solid CuAlS₂ from the Materials Project.", "In that growth, with the Fermi level at the conduction-band bottom, the formation energies, in the order in which the acceptors would pin it, are −0.10 eV for the Cu vacancy (−), −0.10 eV for Cu on Hg (−), 0.17 eV for the Hg vacancy (2−), 0.27 eV for Cu on Al (2−), 0.30 eV for Hg on Al (−), 0.36 eV for Cu on Al (−, spin 1/2), 1.25 eV for the Al vacancy (3−), 1.29 eV for the Al vacancy (2−, spin 1/2), 1.72 eV for the S vacancy (2−), 3.40 eV for Cu on S (3−), 1.28 eV for the Hg vacancy (−, spin 1/2), 3.05 eV for interstitial S (2−), 3.14 eV for Cu on S (2−, spin 1/2), 3.21 eV for Hg on S (2−), 1.71 eV for the S vacancy (−, spin 1/2), 5.40 eV for Al on S (3−), 5.22 eV for Al on S (2−, spin 1/2), 2.69 eV for Cu on S (−), 2.85 eV for Hg on S (−, spin 1/2), 3.04 eV for interstitial S (−, spin 1/2) and 4.75 eV for Al on S (−). Where a defect costs more at a greater charge, by these energies it never takes that charge with the Fermi level in the gap. Around the Cu vacancy (−), its 4 nearest S (at first 2.30 Å away) move about 0.05 Å inwards.", "S on Cu (3+), S on Cu (2+), S on Hg (4+), S on Hg (2+), S on Hg (3+), S on Hg (+), S on Al (3+), S on Al (2+), Hg on S (4+), Hg on S (3+), Al on S (5+) and Al on S (4+) are left out, since each doesn't hold that charge here, and takes electrons from the valence band or from distant atoms. Hg on S (4−) and Hg on S (3−) are left out, since each doesn't hold that charge here, and gives electrons to the conduction band or to distant atoms. Whether a defect holds a charge was tested only in PBEsol or r²SCAN, so a state that is left out might be held with the Fermi level between r²SCAN's band edge and HSE06's. Both limits lie beyond r²SCAN's own band edges, so such a state could pin the Fermi level sooner. A hole or an electron in a wide orbital that is made of a band's own states is taken to move with that band's edge from r²SCAN to HSE06. The formation energies above include that change, which is 0.64 eV for the Hg vacancy (−, spin 1/2)."]}, "run_times": {"this_property": ["Our DFT code, r²SCAN single point (8 atoms, 4×4×4 k-mesh): 11 s on 4 vCPUs (Intel Xeon Platinum 8259CL).", "Our DFT code, HSE06 single point with band energies (8 atoms, 5×5×5 k-mesh, bands at 1 k-point): 36 s on 16 vCPUs (AMD EPYC).", "Our DFT code, r²SCAN single point with band energies (8 atoms, 5×5×5 k-mesh, bands at 4 k-points): 7 s on 4 vCPUs (Intel Xeon).", "Our DFT code, r²SCAN DFPT permittivity and Born charges with their ground state (8 atoms, 4×4×4 k-mesh): 10 min on 4 vCPUs (Intel Xeon Platinum 8259CL).", "Our DFT code, r²SCAN DFPT Γ-point phonons with their ground state (8 atoms, 4×4×4 k-mesh): 30 min on 4 vCPUs (Intel Xeon Platinum 8259CL).", "pydefect, finite-size charge corrections, 115 runs: 2 to 4 s each on 4 vCPUs, summing to 5.4 min.", "Its runs, timed or not, include those on the perfect crystal, and any on an element, but not those behind its hull of competing phases."]}}